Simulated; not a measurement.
{"material": "amorphous SiO₂/largely crystalline HfO₂ with an oxide layer of 50% Dy and 50% Nb", "family": "dipole layers between amorphous silica and largely crystalline hafnia", "design": {"dopant": "Dy", "codopant": "Nb", "share": 50}, "added_cations_1e14_per_cm2": {"Dy": 3.63, "Nb": 3.63}, "method": "Learned potentials made this structure. NEP89 quenched the two films, and PET-MAD relaxed them, and then, with every mass set to 25 u, melted the middle of the stack at 5000 K, held it at 3200 K for 4.5 ps, cooled it to 1400 K in 9 ps and then to 100 K, and relaxed it. r²SCAN in our DFT code at 500 eV (PAW, Γ point, dipole correction) then relaxed it for up to 12 steps, towards 0.12 eV/Å. Atoms tagged 0 stayed where the potentials put them, and those tagged 2 moved as one body. The undoped stacks' and crystalline oxides' values were calculated beforehand in our DFT code, with the same PAW files. A threshold shift is the vacuum step of a blank, which is the same stack with a layer of HfO₂, less this stack's. The learned potential is poor for open 4f shells, so it melted Y in place of Dy, and only the DFT relaxation tells the two apart. There Dy is trivalent, with its 4f electrons held in the core, so their levels are left out of the gap.", "check_against_measurements": "This method missed its check: for six elements, differences between mean shifts were 0.32 V off, where 0.25 was allowed and predicting no change gives 0.44. That supports a large change's direction, and not its size. The other quantities are unchecked. Measured with Dy alone, in other stacks: about −0.25 V from a 1 nm cap, of which an unknown share reached the interface (Van Elshocht et al., Journal of Vacuum Science and Technology B 27, 209, 2009). No measured shift was compared for Nb.", "limits": "There is no silicon channel, gate metal or fixed charge, and the layer was put at the interface by hand. The potentials have no explicit long-range electrostatics. PET-MAD's energies favour large dipoles more than r²SCAN's do, so it probably exaggerates differences between layers. The slab's free faces can set its gap. The melt's height is fixed by an assumed volume for each oxide, which the added thickness mostly repeats.", "note": "This is one small glass. Its step scatters from glass to glass by 0.6 to 1.2 V, depending on the layer, so only the mean of many is a prediction. A state's shares are as our DFT code divides it among the atoms, and another division would give other shares.", "caution": "Some of these results are doubtful; see the notes after them.", "zero_of_the_shifts": "The blank only adds HfO₂ to HfO₂, which should shift nothing, yet its vacuum step lies 0.26 ± 0.05 V from that of the stack with no layer, for an unknown cause. So the zero of these shifts is unsure by about that much, and those from the blank were mostly more negative than the measured ones.", "threshold_shift_of_all_cells_V": {"mean": -0.308, "standard_error": 0.074, "cells": 126, "mean_from_the_stack_with_no_layer": -0.041}, "r2SCAN": {"vacuum_step_hafnia_less_silica_eV": 1.105, "slab_gap_eV": 2.51, "highest_filled_state_shares": {"O": 0.95, "Si": 0.0, "Hf": 0.05, "Nb": 0.0, "Dy": 0.0}, "lowest_empty_state_shares": {"O": 0.33, "Si": 0.0, "Hf": 0.02, "Nb": 0.63, "Dy": 0.02}, "threshold_shift_V": -2.927, "largest_force_left_eV_per_angstrom": 0.111, "dopants": {"Dy": {"effective_coordination_number": 5.49, "oxygen_bond_angstrom": 2.267, "share_of_its_oxygens_on_Si": 0.48, "share_of_its_oxygens_on_Hf": 0.43}, "Nb": {"effective_coordination_number": 4.4, "oxygen_bond_angstrom": 1.905, "share_of_its_oxygens_on_Si": 0.18, "share_of_its_oxygens_on_Hf": 0.59}}, "Si_O_Si_bridges": 39, "oxygens_on_one_Si": 17, "O_O_bonds": 0}, "structure_from_the_learned_potentials": {"cell_angstrom": [10.5, 10.5, 29.0], "elements": "O O Si O O O O O O Si Si Si Si O O Si O Si O O O Si Si O O Si O O Si O O O O Si O Si Si O O Si O O O O O O O O Si O O O Si O O O O Si Si Si Si O Si Si O O O O O Si O O Hf O O Hf O Hf Hf O O O Hf Hf O O Hf O Hf O Hf O O O Hf O Hf O O O O O Hf O O O O O O O O O O O O O O O O Hf O O Hf Hf O O O Hf O O Hf Hf O O O Hf O O Hf Hf O Hf Hf Hf O O Nb O Dy O O O O Dy O O O O Dy O Nb Nb O Nb Dy O O O", "tags": "110010010100100011101110111010101001111001101001011001010110000100111010212121212121211122222212111112212222111211112111111211222211222212212122111111111111111111111111", "positions_angstrom": [[2.031, 5.419, 13.241], [4.348, 8.397, 9.671], [0.344, 5.976, 5.96], [9.718, 9.804, 5.149], [3.708, 1.05, 11.99], [4.152, 6.838, 7.647], [7.251, 0.693, 5.033], [9.158, 4.152, 10.748], [0.529, 8.757, 7.268], [8.414, 10.464, 10.37], [0.458, 9.596, 8.64], [3.5, 6.407, 6.22], [3.323, 4.15, 16.528], [6.832, 5.11, 6.51], [0.654, 3.058, 7.692], [5.507, 4.121, 6.379], [7.037, 10.384, 9.492], [0.984, 7.413, 10.419], [7.958, 5.617, 8.92], [6.113, 8.684, 7.653], [5.083, 2.516, 10.312], [4.464, 2.649, 8.925], [8.848, 5.681, 10.282], [4.323, 5.068, 5.763], [0.513, 8.102, 11.825], [1.681, 8.961, 12.67], [9.51, 2.666, 12.965], [5.189, 3.599, 7.887], [1.414, 1.977, 8.71], [5.562, 2.706, 5.507], [7.165, 3.339, 12.332], [8.28, 10.356, 7.236], [8.627, 1.555, 10.707], [6.818, 10.139, 7.92], [4.544, 0.043, 5.117], [2.177, 1.396, 11.835], [2.746, 4.005, 13.531], [4.812, 6.512, 11.49], [9.58, 9.672, 9.554], [5.759, 1.071, 5.67], [3.595, 9.379, 7.267], [2.39, 6.625, 10.477], [3.035, 2.146, 8.36], [9.48, 6.137, 6.89], [7.51, 1.641, 14.55], [8.721, 3.647, 7.24], [3.735, 7.748, 5.258], [1.438, 8.725, 9.546], [0.486, 8.895, 5.633], [1.512, 1.898, 10.374], [10.242, 6.479, 9.962], [1.92, 6.02, 6.438], [4.563, 8.34, 8.071], [8.627, 2.499, 19.604], [1.916, 9.595, 5.189], [0.874, 6.665, 16.081], [0.292, 7.362, 5.064], [3.723, 7.515, 10.916], [6.424, 8.155, 15.002], [8.717, 0.44, 5.765], [3.476, 9.358, 5.639], [0.119, 4.393, 5.482], [10.071, 3.192, 6.476], [8.613, 2.896, 11.629], [9.642, 1.796, 5.763], [0.574, 0.648, 8.264], [3.119, 8.599, 11.994], [1.357, 0.087, 12.454], [2.413, 3.781, 15.14], [8.234, 5.179, 7.377], [8.163, 9.67, 11.744], [5.866, 0.78, 7.266], [6.58, 5.904, 22.44], [4.068, 2.904, 19.622], [4.832, 7.017, 22.149], [6.321, 5.347, 16.948], [6.579, 4.531, 23.912], [8.53, 0.246, 15.748], [1.333, 3.24, 23.54], [9.963, 4.354, 18.232], [3.082, 4.531, 23.911], [6.649, 5.512, 20.427], [8.332, 8.49, 23.536], [4.831, 9.966, 19.774], [1.334, 9.745, 21.954], [9.452, 2.464, 15.998], [8.301, 0.282, 19.676], [10.2, 0.41, 20.325], [3.08, 5.904, 22.438], [3.081, 9.781, 23.912], [10.082, 0.657, 22.436], [10.081, 4.533, 23.913], [3.082, 2.09, 23.967], [6.582, 7.34, 23.965], [0.852, 9.138, 19.872], [1.333, 4.495, 21.956], [8.3, 4.538, 19.686], [8.709, 0.701, 17.732], [6.599, 4.014, 18.366], [9.352, 8.71, 19.387], [10.063, 4.64, 14.553], [8.33, 4.495, 21.957], [8.332, 3.24, 23.54], [3.881, 8.296, 19.638], [10.082, 2.092, 23.964], [3.081, 7.34, 23.963], [4.832, 1.769, 22.15], [10.082, 7.343, 23.964], [9.11, 8.784, 16.652], [3.085, 5.592, 20.209], [7.222, 4.56, 15.047], [8.33, 9.745, 21.952], [6.835, 9.203, 18.715], [9.979, 5.613, 20.375], [4.324, 0.214, 17.863], [1.354, 10.005, 18.284], [8.331, 7.02, 22.149], [2.48, 5.036, 17.637], [8.024, 6.187, 18.2], [3.186, 7.081, 18.272], [2.393, 0.086, 15.414], [6.466, 0.639, 20.354], [10.118, 2.419, 18.161], [6.581, 0.654, 22.44], [4.895, 0.956, 14.942], [3.148, 0.452, 20.263], [10.081, 9.783, 23.906], [1.333, 8.49, 23.536], [4.831, 9.742, 21.955], [1.333, 1.772, 22.149], [1.17, 4.956, 19.544], [2.804, 1.761, 18.63], [4.832, 4.493, 21.954], [6.582, 2.09, 23.966], [6.582, 9.781, 23.911], [4.832, 8.488, 23.538], [6.755, 7.381, 16.375], [8.331, 1.771, 22.148], [3.081, 0.654, 22.44], [8.247, 8.01, 12.793], [1.331, 7.02, 22.148], [4.91, 4.622, 19.805], [10.081, 5.905, 22.44], [4.832, 3.239, 23.538], [4.98, 8.8, 15.02], [9.561, 7.228, 13.937], [0.586, 6.226, 14.396], [1.253, 1.864, 17.127], [5.408, 1.809, 12.995], [4.321, 3.821, 13.17], [4.604, 4.959, 15.939], [1.246, 2.915, 19.428], [10.268, 0.042, 15.036], [5.978, 5.304, 12.692], [8.011, 6.422, 11.488], [1.515, 8.286, 14.117], [3.718, 2.715, 17.074], [1.292, 7.238, 19.051], [0.998, 8.954, 16.274], [7.556, 9.262, 14.548], [4.081, 10.194, 16.018], [8.155, 8.038, 18.066], [3.132, 8.398, 16.805], [8.529, 3.308, 14.576], [1.053, 1.805, 15.027], [4.976, 6.071, 18.285], [1.916, 2.677, 12.916], [6.597, 7.176, 13.689]]}, "structure_after_r2SCAN": {"cell_angstrom": [10.5, 10.5, 29.0], "elements": "O O Si O O O O O O Si Si Si Si O O Si O Si O O O Si Si O O Si O O Si O O O O Si O Si Si O O Si O O O O O O O O Si O O O Si O O O O Si Si Si Si O Si Si O O O O O Si O O Hf O O Hf O Hf Hf O O O Hf Hf O O Hf O Hf O Hf O O O Hf O Hf O O O O O Hf O O O O O O O O O O O O O O O O Hf O O Hf Hf O O O Hf O O Hf Hf O O O Hf O O Hf Hf O Hf Hf Hf O O Nb O Dy O O O O Dy O O O O Dy O Nb Nb O Nb Dy O O O", "tags": "110010010100100011101110111010101001111001101001011001010110000100111010212121212121211122222212111112212222111211112111111211222211222212212122111111111111111111111111", "positions_angstrom": [[1.826, 5.349, 12.896], [4.383, 8.413, 9.656], [0.344, 5.976, 5.96], [9.718, 9.804, 5.149], [3.628, 0.969, 11.684], [4.152, 6.838, 7.647], [7.251, 0.693, 5.033], [9.237, 4.154, 10.69], [0.529, 8.757, 7.268], [8.428, 10.49, 10.338], [0.458, 9.596, 8.64], [3.5, 6.407, 6.22], [3.088, 4.195, 16.234], [6.832, 5.11, 6.51], [0.654, 3.058, 7.692], [5.507, 4.121, 6.379], [7.034, 10.381, 9.482], [1.035, 7.314, 10.282], [7.946, 5.605, 8.906], [6.113, 8.684, 7.653], [5.215, 2.458, 10.267], [4.5, 2.616, 8.927], [8.9, 5.679, 10.234], [4.323, 5.068, 5.763], [0.558, 7.906, 11.715], [1.67, 8.862, 12.526], [9.494, 2.555, 12.895], [5.189, 3.599, 7.887], [1.408, 1.979, 8.691], [5.562, 2.706, 5.507], [7.214, 3.399, 12.223], [8.28, 10.356, 7.236], [8.651, 1.59, 10.573], [6.818, 10.139, 7.92], [4.544, 0.043, 5.117], [2.099, 1.305, 11.694], [2.57, 3.974, 13.298], [4.833, 6.405, 11.34], [9.573, 9.662, 9.524], [5.759, 1.071, 5.67], [3.595, 9.379, 7.267], [2.456, 6.56, 10.252], [3.051, 2.135, 8.395], [9.48, 6.137, 6.89], [7.271, 1.654, 14.263], [8.721, 3.647, 7.24], [3.735, 7.748, 5.258], [1.451, 8.713, 9.513], [0.486, 8.895, 5.633], [1.395, 1.933, 10.317], [10.301, 6.401, 9.773], [1.92, 6.02, 6.438], [4.563, 8.34, 8.071], [8.278, 2.532, 19.314], [1.916, 9.595, 5.189], [0.745, 6.561, 15.798], [0.292, 7.362, 5.064], [3.751, 7.432, 10.823], [6.13, 8.172, 14.784], [8.717, 0.44, 5.765], [3.476, 9.358, 5.639], [0.119, 4.393, 5.482], [10.071, 3.192, 6.476], [8.661, 2.895, 11.549], [9.642, 1.796, 5.763], [0.574, 0.648, 8.264], [3.126, 8.478, 11.912], [1.299, -0.04, 12.235], [2.131, 3.851, 14.882], [8.234, 5.179, 7.377], [8.187, 9.747, 11.729], [5.866, 0.78, 7.266], [6.286, 5.963, 22.106], [3.818, 2.917, 19.317], [4.538, 7.076, 21.814], [6.05, 5.39, 16.688], [6.285, 4.59, 23.578], [8.258, 0.262, 15.514], [1.039, 3.299, 23.206], [9.742, 4.275, 17.999], [2.788, 4.59, 23.576], [6.369, 5.565, 20.089], [8.038, 8.549, 23.201], [4.549, 9.993, 19.464], [1.04, 9.804, 21.619], [9.168, 2.502, 15.781], [7.99, 0.266, 19.4], [9.926, 0.556, 19.943], [2.786, 5.963, 22.103], [2.787, 9.84, 23.578], [9.787, 0.716, 22.102], [9.787, 4.592, 23.578], [2.788, 2.149, 23.632], [6.288, 7.399, 23.63], [0.633, 9.29, 19.518], [1.039, 4.554, 21.622], [8.031, 4.551, 19.384], [8.439, 0.706, 17.47], [6.304, 4.038, 18.062], [9.112, 8.771, 19.126], [9.703, 4.773, 14.175], [8.036, 4.554, 21.623], [8.038, 3.299, 23.205], [3.694, 8.291, 19.298], [9.788, 2.151, 23.63], [2.786, 7.399, 23.628], [4.538, 1.828, 21.815], [9.788, 7.402, 23.629], [8.849, 8.787, 16.411], [2.797, 5.652, 19.882], [6.935, 4.569, 14.804], [8.036, 9.804, 21.618], [6.579, 9.206, 18.44], [9.713, 5.659, 20.042], [4.072, 0.252, 17.542], [1.01, 10.166, 17.886], [8.037, 7.079, 21.814], [2.245, 5.018, 17.386], [7.804, 6.172, 17.88], [2.896, 7.094, 17.986], [2.093, 0.131, 15.158], [6.159, 0.676, 20.025], [9.903, 2.333, 18.027], [6.287, 0.713, 22.105], [4.654, 0.864, 14.605], [2.8, 0.423, 19.896], [9.787, 9.842, 23.571], [1.038, 8.549, 23.202], [4.537, 9.801, 21.62], [1.039, 1.831, 21.815], [0.903, 4.899, 19.296], [2.59, 1.813, 18.27], [4.538, 4.552, 21.62], [6.288, 2.149, 23.631], [6.288, 9.84, 23.576], [4.538, 8.547, 23.204], [6.479, 7.434, 16.166], [8.037, 1.83, 21.814], [2.787, 0.714, 22.106], [8.102, 8.051, 12.722], [1.037, 7.079, 21.813], [4.634, 4.656, 19.495], [9.786, 5.964, 22.106], [4.538, 3.298, 23.204], [4.658, 8.736, 14.743], [9.486, 7.475, 13.872], [0.422, 6.23, 14.112], [1.017, 2.05, 16.832], [5.296, 1.764, 12.759], [4.154, 3.763, 12.961], [4.332, 5.043, 15.599], [1.034, 2.89, 19.213], [9.988, 0.049, 14.8], [5.858, 5.204, 12.709], [8.116, 6.476, 11.41], [1.482, 8.248, 13.98], [3.544, 2.755, 16.728], [1.022, 7.416, 18.694], [0.702, 8.942, 16.013], [7.242, 9.305, 14.36], [3.77, 10.174, 15.728], [7.916, 8.037, 17.825], [2.847, 8.452, 16.545], [8.29, 3.324, 14.373], [0.749, 1.84, 14.763], [4.69, 6.082, 17.972], [1.835, 2.557, 12.772], [6.432, 7.159, 13.521]]}, "notes_on_the_results": {"known_limit": "Where our DFT code holds a lanthanide's 4f shell in the core, it uses pslibrary's PAW files with an added f projector. That projector was set by agreement with VASP, so a repeat in VASP isn't wholly independent. "}, "run_times": ["melt and quench of 2 cells with the learned potential PET-MAD, 64 runs (168 atoms): 1,987 to 5,715 s each on 4 vCPUs (AMD EPYC, Intel Xeon).", "r²SCAN relaxation in our DFT code, 127 runs (168 atoms): 121 to 622 s each on 16 vCPUs (AMD EPYC, Intel Xeon).", "HSE06 single point in our DFT code, 4 runs (168 atoms): 424 to 1,151 s each on 16 vCPUs (AMD EPYC, Intel Xeon)."]}